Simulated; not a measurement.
{"formula": "NbFe6Al5", "space_group": "Immm", "property": "altermagnetism and spin splitting", "method": {"name": "r²SCAN", "program": "dft", "known_error": "Its classing of a given order agreed with a second analysis for all 137 antiferromagnets in our tests, so it is as sure as the calculated order and structure."}, "notes": ["The remaining notes are on the crystal's structure and ground state.", "r²SCAN puts the magnetic metals Cr, Fe and Co too low in energy beside many of their compounds, so one that has been made can seem unstable, most of all where that element is among its competing phases.", "r²SCAN can give a metal moments that are too large, or that the real one lacks, and can choose the wrong order."], "values": {"is_altermagnet": false, "largest_spin_moment_within_a_sphere_μB": 2.1, "best_other_order_less_best_altermagnet_meV_per_magnetic_atom": -117}, "structure": {"cell": {"a": 4.233, "b": 5.739, "c": 12.652}, "sites": [["Nb", "2a", 0, 0, 0], ["Fe", "4h", 0, 0.2344, 0.5], ["Fe", "8l", 0, 0.2634, 0.1677], ["Al", "2d", 0.5, 0, 0.5], ["Al", "4i", 0, 0, 0.3287], ["Al", "4j", 0.5, 0, 0.162]], "relaxed_in": "r²SCAN", "starting_structure": "a calculated one from the Alexandria database"}, "ground_state": {"method": "r²SCAN", "program": "dft", "energy_above_hull_meV_per_atom": 116, "magnetic_order": "antiferromagnetic"}, "notes_on_the_results": {"notes": ["In the calculated order, spins are parallel out to 2.72 Å, and opposed in all of the Fe2–Fe2 pairs at 2.97 Å and in all of the Fe1–Fe2 pairs at 3.00 Å. An element's sites are numbered as they come in the structure. The real crystal's pattern can be another.", "It isn't an altermagnet, since a translation takes one spin's atoms to the other's, which makes the two spins' bands the same at every k-point. Of the orders that were searched, the best altermagnet lies 117 meV per Fe higher. That compares the best order of each sort on the structure and k-points of the search's rougher runs, and so leaves out what each gains by relaxing."]}}